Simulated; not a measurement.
{"formula": "TlCuSe2", "space_group": "I-42d", "property": "Bader charges", "method": {"name": "r²SCAN, with Bader's analysis of the density", "program": "our DFT code", "known_error": "In our tests on over 100 crystals, our DFT code's and VASP's mean charges of an element differed by 0.01 e in the median, and by about 0.3 e at most, in perchlorates, where our DFT code's match a calculation with all the electrons."}, "notes": ["A Bader charge is not an oxidation state: in a salt it's usually smaller, and in an alloy it also counts how the atoms share the space.", "Our own script averages the atoms' charges, and gives any maximum of the density on a bond between two like atoms of a non-metal or metalloid to those atoms.", "Electrons between the atoms, as in an electride, count as an atom's unless the density has a maximum there.", "The values leave out spin–orbit coupling.", "The remaining notes are on the crystal's structure and ground state.", "r²SCAN puts Cu's and Ag's filled d levels too high, so such a compound's gap is typically 0.6 to 1.1 eV too narrow, and can close."], "structure": {"cell": {"a": 5.891, "c": 11.845}, "sites": [["Tl", "4a", 0, 0, 0], ["Cu", "4b", 0, 0, 0.5], ["Se", "8d", 0.2961, 0.25, 0.125]], "relaxed_in": "r²SCAN", "starting_structure": "a measured one from the Crystallography Open Database"}, "values": {"mean_charges_e": {"Tl": 0.7, "Cu": 0.44, "Se": -0.57}, "mean_basin_volumes_Å3": {"Tl": 26.9, "Cu": 15.5, "Se": 30.1}}, "ground_state": {"method": "r²SCAN", "program": "our DFT code", "energy_above_hull_meV_per_atom": 0, "magnetic_order": "none"}, "run_times": {"this_property": ["Our DFT code, r²SCAN single point with Bader charges (8 atoms, 432 k-points): 36 s on 4 vCPUs (AMD EPYC)."]}}